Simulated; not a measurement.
{"formula": "In4Se3", "space_group": "Pnnm", "property": "relaxed structure and ground state", "method": {"name": "MS2", "program": "VASP 6.6.1", "in_general": "The crystal is relaxed with density functional theory in VASP, a plane-wave PAW code, using MS2, a meta-GGA functional, with spin. DFT starts from a learned potential's guess (PET-MAD or PET-OMat) where that lies near the starting structure, and from the starting structure too where the guess goes far. A few collinear magnetic orders are tried wherever a moment survives, and the relaxation keeps the starting symmetry unless such an order lowers it. All this is at 0 K, for perfectly ordered crystals, without zero-point energy, spin–orbit coupling, a Hubbard U or long-range dispersion forces. VASP gives the energies, forces and stresses, and our own optimiser moves the atoms and the cell, with the stress corrected for the finite cutoff. In our tests, runs on one structure settled in states up to 0.17 eV per atom apart, and volumes were up to 8% too small."}, "values": {"volume_Å3_per_atom": 27.52, "density_g_per_cm3": 6.0, "formation_energy_eV_per_atom": -0.394, "band_gap_eV": 0.21, "least_direct_gap_eV": 0.21, "magnetic_order": "none"}, "structure": {"cell": {"a": 12.315, "b": 15.152, "c": 4.13}, "sites": [["In", "4g", 0.0244, 0.1848, 0], ["In", "4g", 0.1022, 0.4235, 0], ["In", "4g", 0.1431, 0.0292, 0], ["In", "4g", 0.1598, 0.7078, 0], ["Se", "4g", 0.3442, 0.4201, 0], ["Se", "4g", 0.3499, 0.0926, 0], ["Se", "4g", 0.3614, 0.7686, 0]], "relaxed_in": "MS2", "starting_structure": "a calculated one from the Materials Project", "before_relaxation": {"space_group": "Pnnm", "cell": {"a": 12.485, "b": 15.579, "c": 4.115}, "sites": [["In", "4g", 0.0263, 0.188, 0], ["In", "4g", 0.1069, 0.4247, 0], ["In", "4g", 0.1439, 0.0361, 0], ["In", "4g", 0.1603, 0.7108, 0], ["Se", "4g", 0.343, 0.4293, 0], ["Se", "4g", 0.3472, 0.0988, 0], ["Se", "4g", 0.3599, 0.7705, 0]]}}, "notes_on_the_results": {"notes": ["Relaxed In₄Se₃: space group Pnnm, 28 atoms in the primitive cell, 27.52 Å³ per atom, 6.00 g/cm³", "Neighbours: In1 has 2 In at 2.77 and 2.79 Å and 4 Se (2 at 2.80 and 2 at 3.42 Å) [InSe₄, flat, with angles of 74, 95 and 169°]. In2 has 5 Se (1 at 2.98, 2 at 3.16 and 2 at 3.34 Å) and 1 In at 3.42 Å [2 more Se at 3.74 Å]. In3 and In4 have 3 Se at 2.65 to 2.72 Å and 1 In at 2.77 to 2.79 Å [InSe₃, with angles of 99, 102 and 105°]. Se1 has 5 In (2 at 2.65, 1 at 2.98 and 2 at 3.42 Å, the nearest two 102° apart). Se2 has 5 In (2 at 2.71, 1 at 2.72 and 2 at 3.34 Å). Se3 has 5 In (1 at 2.65, 2 at 2.80 and 2 at 3.16 Å).", "Formation energy: −0.394 eV per atom, from tetragonal In (space group I4/mmm) and trigonal Se (space group P3_121).", "Magnetism: no moments survive from a start with parallel spins.", "Band gap (MS2): 0.21 eV, direct, at a point near k = (0, 0.09, 0). Here k is in the reciprocal axes of the conventional cell."]}, "run_times": {"this_calculation": ["VASP, MS2 single point (28 atoms, 8 k-points, spin-polarised, light settings): 7.0 min on 16 vCPUs (Intel Xeon).", "The learned potential PET-OMat, finite-difference Hessian to precondition DFT's relaxation, 2 runs (28 atoms): 10 to 14 s each on 4 vCPUs.", "VASP, MS2 relaxation, 2 runs (28 atoms): 23 min (24 k-points, 3 steps) and 38 min (12 k-points, 6 steps) on 16 vCPUs (Intel Xeon).", "VASP, MS2 single point with band energies (28 atoms, 24 k-points, bands at 160 k-points): 2.1 h on 16 vCPUs (Intel Xeon).", "Together these used 53 vCPU-hours."]}}